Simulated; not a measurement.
{"formula": "Ti3V3N", "space_group": "Fd-3m", "property": "orbital make-up of the electronic states", "method": {"name": "r²SCAN, with Löwdin's projections of the states", "program": "our DFT code", "known_error": "In our tests on 61 crystals, our DFT code and VASP agreed within 0.05 eV on a centre and 1 point on a share nine times in ten, but another choice of orbitals often changes a share by 10 to 60% of itself, and typically moves a centre by 0.1 eV, or by 0.3 for an early metal's d and 0.7 for a metal's p."}, "notes": ["Our DFT code projects the states on free atoms' orbitals, made orthogonal by Löwdin's method, and our own script averages over energy, so counts and shares are approximate.", "A shell's centre is the mean energy of the middle 80% of its filled states, over all its element's atoms, and its marks are the means around their 10% and 90% points. Its count includes its share of the bonds, so a formally empty shell has one too.", "What a shell has below the lowest energy that is counted, as in the 2s bands of N, O and F, is left out, so its count can be short.", "Energies are from the Fermi level, and states are counted down to −12 eV. A shell may have gaps between its marks, so its centre is a mean and needn't be a level. Weight in a distant band can pull a mark far out, and the centre too.", "Densities of states are of both spins, and are converged to about 5%, except beside narrow peaks and in dips. Those at the Fermi level are averaged over about 0.1 eV, so beside a steep edge they take in its tail.", "The rest of the states lies in shells that aren't named, such as most elements' outer s, or in no orbital, as between the atoms. Most metals' empty p shells aren't projected on, so their neighbours' counts and shares take in part of that weight."], "structure": {"origin_choice": 2, "cell": {"a": 11.429}, "sites": [["Ti", "48f", 0.4412, 0.125, 0.125], ["V", "16c", 0, 0, 0], ["V", "32e", 0.2072, 0.2072, 0.2072], ["N", "16d", 0.5, 0.5, 0.5]], "relaxed_in": "r²SCAN", "starting_structure": "a calculated one from the Alexandria database"}, "values": {"filled_shells": {"Ti 3d": {"electrons_per_atom": 2.8, "centre_eV": -1.49, "lower_mark_eV": -4.5, "upper_mark_eV": -0.3}, "V 3d": {"electrons_per_atom": 4.0, "centre_eV": -1.23, "lower_mark_eV": -2.5, "upper_mark_eV": -0.2}, "N 2p": {"electrons_per_atom": 4.2, "centre_eV": -4.7, "lower_mark_eV": -5.7, "upper_mark_eV": -3.1}}, "states_at_the_fermi_level_per_eV_per_atom": 1.1, "mean_states_per_eV_per_atom_in_ranges_from_the_fermi_level": {"−1.5 to 0 eV": 1.34, "−0.3 to 0 eV": 1.45, "0 to 0.3 eV": 0.74, "0 to 1.5 eV": 0.69}, "shares_at_the_fermi_level_percent": {"V 3d": 47, "Ti 3d": 36, "N 2p": 1, "the rest": 16}, "states_at_the_fermi_level_per_eV_per_atom_of_its_element": {"Ti 3d": 0.92, "V 3d": 1.22, "N 2p": 0.076}}, "ground_state": {"method": "r²SCAN", "program": "our DFT code", "energy_above_hull_meV_per_atom": 83, "magnetic_order": "none"}, "notes_on_the_results": {"notes": ["Within 1.5 eV of the Fermi level the density of states, per eV and atom and averaged over about 0.1 eV, is highest (1.81) at −0.55 eV. It stays above half of that from −1.23 to +0.08 eV. Within 1.5 eV of the Fermi level it is lowest (0.11) at +1.10 eV."]}, "run_times": {"this_property": ["Our DFT code, r²SCAN single point with density of states (28 atoms, 6×6×6 k-mesh, 10×10×10 k-mesh for the density of states): 55 s on 16 vCPUs (Intel Xeon)."]}}